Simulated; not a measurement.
{"formula": "La9Ru4In5", "space_group": "I4/mmm", "property": "phonon spectrum", "method": {"name": "harmonic phonons by finite displacements in r²SCAN", "program": "Our DFT code for the forces and phonopy 4.13 for the interpolation, with our own scripts for the force constants and sums", "known_error": "In our tests of r²SCAN, 11 of 136 crystals with a measured structure had an imaginary mode, and in 7 crystals whose lowest mode was at 20i to 73i cm⁻¹, VASP's lay within 9 cm⁻¹ of it."}, "notes": ["The force constants are from frozen waves at 4 distinct wavevectors, on a superlattice that is at least 16 Å across. The softest waves were calculated again with more k-points.", "The electrons are smeared by 0.15 eV, which weakens any anomaly that comes from the Fermi surface.", "The zone's boundary is listed only where a wave doubles the cell.", "In a metal an imaginary mode can depend on the functional: in our test on a compound without moments, one of about 70i cm⁻¹ in r²SCAN was a real 75 in PBEsol.", "The k-points can move a metal's low modes far: in our tests a denser mesh raised one by half in one metal, and made a large imaginary one real in another.", "The dispersion's lines are in the reciprocal axes of the conventional cell, and run from Γ up to the wave that doubles the primitive cell. A point with * is interpolated, which is least sure for the lowest branches, and can make a real mode imaginary.", "A negative frequency is an imaginary one.", "Wavevectors q are in the reciprocal axes of the conventional cell. After ≡ comes the shortest equivalent one."], "caution": "Some of these results are doubtful; see the notes after them.", "values": {"has_imaginary_modes": true, "most_imaginary_frequency_cm-1": -18, "most_imaginary_at": "Γ", "highest_frequency_cm-1": 180, "optical_frequencies_at_gamma_cm-1": [-18, 22, 44, 53, 53, 54, 54, 61, 63, 70, 70, 71, 71, 74, 79, 79, 82, 83, 85, 87, 87, 89, 89, 91, 94, 94, 97, 98, 99, 104, 104, 108, 109, 111, 111, 114, 116, 116, 116, 117, 126, 127, 129, 129, 142, 142, 149, 176, 176, 177, 180], "frequencies_at_zone_boundary_cm-1": {"q = (1/2, 1/2, 0)": [-15, 30, 32, 37, 38, 41, 48, 51, 52, 58, 59, 64, 64, 66, 67, 70, 71, 74, 75, 76, 79, 79, 82, 82, 88, 88, 91, 96, 96, 99, 99, 100, 101, 101, 102, 102, 109, 110, 112, 114, 119, 120, 121, 121, 123, 125, 135, 142, 148, 149, 173, 174, 177, 179], "q = (0, 0, 1) ≡ (1, 0, 0)": [9, 27, 46, 46, 48, 50, 50, 50, 51, 55, 55, 58, 60, 60, 64, 67, 70, 70, 70, 70, 73, 74, 74, 75, 80, 94, 96, 96, 98, 99, 99, 100, 100, 106, 108, 108, 110, 112, 114, 114, 115, 115, 118, 120, 120, 126, 142, 149, 150, 150, 167, 175, 175, 177], "q = (1/2, 0, 1/2)": [17, 28, 37, 41, 45, 46, 48, 51, 60, 62, 62, 65, 66, 67, 72, 72, 77, 77, 77, 79, 81, 82, 83, 84, 85, 86, 90, 96, 97, 98, 100, 101, 103, 104, 105, 105, 107, 108, 114, 117, 118, 120, 120, 122, 122, 123, 127, 132, 135, 138, 172, 175, 176, 177]}, "dispersion_cm-1": {"(ζ, 0, 0)": {"ζ = 0": [-18, 0, 0, 0, 22, 44, 53, 53, 54, 54, 61, 63, 70, 70, 71, 71, 74, 79, 79, 82, 83, 85, 87, 87, 89, 89, 91, 94, 94, 97, 98, 99, 104, 104, 108, 109, 111, 111, 113, 116, 116, 116, 117, 126, 127, 129, 129, 142, 142, 149, 176, 176, 177, 180], "ζ = 1/2*": [-14, 22, 27, 30, 41, 48, 50, 50, 53, 54, 58, 60, 61, 68, 68, 70, 72, 74, 77, 78, 79, 79, 82, 85, 86, 87, 92, 94, 96, 97, 99, 102, 104, 105, 105, 106, 108, 110, 112, 115, 115, 120, 121, 123, 123, 125, 135, 144, 146, 149, 172, 176, 177, 178], "ζ = 1": [9, 27, 46, 46, 48, 50, 50, 50, 51, 55, 55, 58, 60, 60, 64, 67, 70, 70, 70, 70, 73, 74, 74, 75, 80, 94, 96, 96, 98, 99, 99, 100, 100, 106, 108, 108, 110, 112, 114, 114, 115, 115, 118, 120, 120, 126, 142, 149, 150, 150, 167, 175, 175, 177]}, "(ζ, ζ, 0)": {"ζ = 0": [-18, 0, 0, 0, 22, 44, 53, 53, 54, 54, 61, 63, 70, 70, 71, 71, 74, 79, 79, 82, 83, 85, 87, 87, 89, 89, 91, 94, 94, 97, 98, 99, 104, 104, 108, 109, 111, 111, 113, 116, 116, 116, 117, 126, 127, 129, 129, 142, 142, 149, 176, 176, 177, 180], "ζ = 1/4*": [-17, 19, 20, 27, 34, 41, 48, 52, 53, 54, 60, 63, 66, 69, 69, 72, 75, 75, 76, 81, 82, 82, 83, 84, 88, 92, 93, 94, 95, 96, 101, 101, 102, 104, 105, 105, 106, 109, 114, 116, 116, 119, 121, 124, 126, 127, 131, 142, 145, 149, 175, 176, 177, 180], "ζ = 1/2": [-15, 30, 32, 37, 38, 41, 48, 51, 52, 58, 59, 64, 64, 66, 67, 70, 71, 74, 75, 76, 79, 79, 82, 82, 88, 88, 91, 96, 96, 99, 99, 100, 101, 101, 102, 102, 109, 110, 112, 114, 119, 120, 121, 121, 123, 125, 135, 142, 148, 149, 173, 174, 177, 179]}, "(0, 0, ζ)": {"ζ = 0": [-18, 0, 0, 0, 22, 44, 53, 53, 54, 54, 61, 63, 70, 70, 71, 71, 74, 79, 79, 82, 83, 85, 87, 87, 89, 89, 91, 94, 94, 97, 98, 99, 104, 104, 108, 109, 111, 111, 113, 116, 116, 116, 117, 126, 127, 129, 129, 142, 142, 149, 176, 176, 177, 180], "ζ = 1/2*": [20, 33, 33, 37, 37, 52, 52, 59, 59, 62, 63, 64, 64, 65, 73, 73, 73, 74, 74, 80, 82, 82, 84, 84, 86, 91, 91, 92, 93, 97, 97, 102, 105, 105, 106, 108, 108, 110, 113, 116, 116, 120, 121, 124, 124, 125, 125, 133, 133, 140, 173, 175, 175, 177], "ζ = 1": [9, 27, 46, 46, 48, 50, 50, 50, 51, 55, 55, 58, 60, 60, 64, 67, 70, 70, 70, 70, 73, 74, 74, 75, 80, 94, 96, 96, 98, 99, 99, 100, 100, 106, 108, 108, 110, 112, 114, 114, 115, 115, 118, 120, 120, 126, 142, 149, 150, 150, 167, 175, 175, 177]}}, "density_of_states": {"bin_width_cm-1": 10, "percent_of_modes": [0, 1, 2, 4, 5, 7, 8, 11, 9, 10, 11, 9, 9, 3, 3, 0, 0, 7, 0], "percent_imaginary": 0.6}, "mean_frequency_cm-1": null, "zero_point_energy_meV_per_atom": null, "vibrational_entropy_J_per_K_mol_atoms": null, "isochoric_heat_capacity_J_per_K_mol_atoms": null}, "structure": {"cell": {"a": 10.884, "c": 8.368}, "sites": [["La", "2a", 0, 0, 0], ["La", "16n", 0, 0.2788, 0.3011], ["Ru", "8i", 0.3484, 0, 0], ["In", "2b", 0, 0, 0.5], ["In", "8h", 0.2196, 0.2196, 0]], "relaxed_in": "r²SCAN", "starting_structure": "a calculated one from the Open Quantum Materials Database"}, "ground_state": {"method": "r²SCAN", "program": "our DFT code", "energy_above_hull_meV_per_atom": 0, "magnetic_order": "none"}, "notes_on_the_results": {"notes": ["There are imaginary modes at 2 of the 4 wavevectors that were calculated. The lowest calculated mode is 18i cm⁻¹ at Γ. It has 84% of its kinetic energy on La, and moves the atoms mostly along c. La moves furthest. So the crystal, as calculated, would probably distort at 0 K, unless zero-point motion prevents it. Heat can make such a structure stable, which harmonic phonons can't show.", "The sums over the modes don't count as values, since they need every mode to be real. With every imaginary mode, which is 0.6% of all, taken as a real one of the same size, the sums over the zone give a mean frequency of 93 cm⁻¹, a zero-point energy of 17.3 meV per atom, and at 298 K an entropy of 47.8 and a heat capacity of 24.5 J/(K·mol of atoms). The lowest gap in the spectrum runs from 150 to 167 cm⁻¹."]}, "run_times": {"this_property": ["Our DFT code, r²SCAN single point, 72 runs: from 11 s (18 atoms, 6×6×6 k-mesh) to 15 min (36 atoms, 252 k-points) on 16 vCPUs, summing to 6.1 h.", "phonopy, phonon spectrum and thermal properties from given force constants (18 atoms): 2 s on 4 vCPUs (AMD EPYC).", "phonopy, phonon density of states from given force constants (18 atoms): 1 s on 4 vCPUs (AMD EPYC).", "phonopy, phonon dispersion from given force constants (18 atoms): 1 s on 4 vCPUs (AMD EPYC).", "Together these used 98 vCPU-hours."]}}